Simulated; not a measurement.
{"formula": "Rh2Zr2O7", "space_group": "Fd-3m", "property": "orbital make-up of the electronic states", "method": {"name": "r²SCAN, with Löwdin's projections of the states", "program": "our DFT code", "known_error": "In our tests on 61 crystals, our DFT code and VASP agreed within 0.05 eV on a centre and 1 point on a share nine times in ten, but another choice of orbitals often changes a share by 10 to 60% of itself, and typically moves a centre by 0.1 eV, or by 0.3 for an early metal's d and 0.7 for a metal's p."}, "notes": ["Our DFT code projects the states on free atoms' orbitals, made orthogonal by Löwdin's method, and our own script averages over energy, so counts and shares are approximate.", "A shell's centre is the mean energy of the middle 80% of its filled states, over all its element's atoms, and its marks are the means around their 10% and 90% points. Its count includes its share of the bonds, so a formally empty shell has one too.", "What a shell has below the lowest energy that is counted, as in the 2s bands of N, O and F, is left out, so its count can be short.", "Energies are from the valence-band top, and states are counted down to −12 eV. A shell may have gaps between its marks, so its centre is a mean and needn't be a level. Weight in a distant band can pull a mark far out, and the centre too.", "The shares of the highest filled and the lowest empty state are means over any states that are degenerate with them. Those within 0.3 eV can differ, since a flatter band nearby can outweigh that state.", "The rest of the states lies in shells that aren't named, such as most elements' outer s, or in no orbital, as between the atoms. Most metals' empty p shells aren't projected on, so their neighbours' counts and shares take in part of that weight.", "The remaining notes are on the crystal's structure and ground state.", "In our tests on compounds of Rh, Ir, Pd, Pt or Au with oxygen or a halogen, the gap in r²SCAN was typically 30 to 50% narrower than HSE06's, which may itself be too wide."], "values": {"filled_shells": {"Rh 4d": {"electrons_per_atom": 7.3, "centre_eV": -2.0, "lower_mark_eV": -6.3, "upper_mark_eV": -0.2}, "Zr 4d": {"electrons_per_atom": 1.7, "centre_eV": -5.48, "lower_mark_eV": -7.2, "upper_mark_eV": -1.9}, "O 2p": {"electrons_per_atom": 4.9, "centre_eV": -4.58, "lower_mark_eV": -6.8, "upper_mark_eV": -1.9}}, "shares_within_0.3_eV_of_the_valence_band_top_percent": {"Rh 4d": 76, "O 2p": 19, "Zr 4d": 1, "the rest": 3}, "shares_within_0.3_eV_of_the_conduction_band_bottom_percent": {"Rh 4d": 43, "Zr 4d": 43, "O 2p": 7, "the rest": 8}, "shares_of_the_highest_filled_state_percent": {"Rh 4d": 67, "O 2p": 31, "Zr 4d": 1, "the rest": 1}, "shares_of_the_lowest_empty_state_percent": {"Rh 4d": 45, "Zr 4d": 45, "O 2p": 2, "the rest": 8}}, "structure": {"origin_choice": 2, "cell": {"a": 9.869}, "sites": [["Rh", "16c", 0, 0, 0], ["Zr", "16d", 0.5, 0.5, 0.5], ["O", "8b", 0.375, 0.375, 0.375], ["O", "48f", 0.3573, 0.125, 0.125]], "relaxed_in": "r²SCAN", "starting_structure": "a calculated one from the Alexandria database"}, "ground_state": {"method": "r²SCAN", "program": "our DFT code", "energy_above_hull_meV_per_atom": 79, "magnetic_order": "none"}, "run_times": {"this_property": ["Our DFT code, r²SCAN single point with density of states (22 atoms, 5×5×5 k-mesh, 10×10×10 k-mesh for the density of states): 9 s on 16 vCPUs (AMD EPYC)."]}}